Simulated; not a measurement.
{"formula": "CdI2", "space_group": "R-3m", "property": "orbital make-up of the electronic states", "method": {"name": "r²SCAN+rVV10, with Löwdin's projections of the states", "program": "our DFT code", "known_error": "In our tests on 61 crystals, our DFT code and VASP agreed within 0.05 eV on a centre and 1 point on a share nine times in ten, but another choice of orbitals often changes a share by 10 to 60% of itself, and typically moves a centre by 0.1 eV, or by 0.3 for an early metal's d and 0.7 for a metal's p."}, "notes": ["Our DFT code projects the states on free atoms' orbitals, made orthogonal by Löwdin's method, and our own script averages over energy, so counts and shares are approximate.", "A shell's centre is the mean energy of the middle 80% of its filled states, over all its element's atoms, and its marks are the means around their 10% and 90% points. Its count includes its share of the bonds, so a formally empty shell has one too.", "In our tests against measurement (in arXiv:1505.05245 and arXiv:2007.11150), r²SCAN put the d states of Zn and Cd 1.6 to 3.2 eV too high.", "Energies are from the valence-band top, and states are counted down to −17 eV. A shell may have gaps between its marks, so its centre is a mean and needn't be a level. Weight in a distant band can pull a mark far out, and the centre too.", "The shares of the highest filled and the lowest empty state are means over any states that are degenerate with them. Those within 0.3 eV can differ, since a flatter band nearby can outweigh that state.", "These states are calculated without spin–orbit coupling, which would split I 5p.", "The remaining notes are on the crystal's structure and ground state.", "The gap of a halide in r²SCAN+rVV10 is typically 25 to 35% too narrow, by our tests.", "With spin–orbit coupling a gap in r²SCAN+rVV10 is usually too narrow, so it needn't be nearer the real one than the gap without."], "caution": "Some of these results are doubtful; see the notes after them.", "structure": {"cell": {"a": 4.246, "c": 62.05}, "sites": [["Cd", "3a", 0, 0, 0], ["Cd", "6c", 0, 0, 0.4444], ["I", "6c", 0, 0, 0.1388], ["I", "6c", 0, 0, 0.2499], ["I", "6c", 0, 0, 0.3611]], "relaxed_in": "r²SCAN+rVV10", "starting_structure": "a calculated one from the Materials Project"}, "values": {"filled_shells": {"Cd 4d": {"electrons_per_atom": 10.0, "centre_eV": -7.72, "lower_mark_eV": -7.8, "upper_mark_eV": -7.6}, "I 5p": {"electrons_per_atom": 5.5, "centre_eV": -1.47, "lower_mark_eV": -3.4, "upper_mark_eV": -0.3}}, "shares_within_0.3_eV_of_the_valence_band_top_percent": {"I 5p": 97, "Cd 4d": 2, "the rest": 1}, "shares_within_0.3_eV_of_the_conduction_band_bottom_percent": {"I 5p": 32, "the rest": 68}, "shares_of_the_highest_filled_state_percent": {"I 5p": 97, "Cd 4d": 2}, "shares_of_the_lowest_empty_state_percent": {"I 5p": 31, "the rest": 69}}, "ground_state": {"method": "r²SCAN+rVV10", "program": "our DFT code", "energy_above_hull_meV_per_atom": 0, "magnetic_order": "none"}, "notes_on_the_results": {"notes": ["The rest of the states lies in shells that aren't named, such as most elements' outer s, or in no orbital, as between the atoms. At the conduction-band bottom it is so large that the named shells are a poor description. Most metals' empty p shells aren't projected on, so their neighbours' counts and shares take in part of that weight."]}, "run_times": {"this_property": ["Our DFT code, r²SCAN+rVV10 single point with density of states (9 atoms, 7×7×7 k-mesh, 15×15×15 k-mesh for the density of states): 45 s on 16 vCPUs (AMD EPYC)."]}}